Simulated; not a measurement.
{"formula": "MgAg2Zn10", "space_group": "Fmmm", "property": "relaxed structure and formation energy", "method": {"name": "r²SCAN", "program": "dft", "known_error": "On alloys and other crystals with few anions or none in our tests, it missed measured formation enthalpies by 0.05 eV per atom and volumes by 1.5% on average. Its competing phases and elements may have used any of our builds. Put on one zero, their energies agreed within 0.13 meV per atom in nine of ten, but about one magnetic run in fifty ended in another state."}, "notes": ["A learned potential took the relaxation's first steps, and DFT finished it. No distortion of lower symmetry was looked for, except any that an order of spins or orbitals brings, so the crystal may be unstable against one.", "The hull is built from a list of measured and predicted phases of these elements, in the same method. Most of those were relaxed by a learned potential and then loosely by DFT, which in a few left the potential's cell as it was.", "In our tests the cohesive energies of 22 transition metals missed by 0.4 eV per atom on average, and a compound carries its elements' errors in proportion.", "The states at the Fermi level are averaged over about 0.1 eV.", "A label such as Zn1 counts that element's sites, in the structure's order.", "The formation energy is relative to hcp Mg, fcc Ag and hcp Zn.", "Our list of phases has no other structure of this formula, so none was compared."], "values": {"formation_energy_eV_per_atom": 0.005, "energy_above_hull_meV_per_atom": 71, "cohesive_energy_eV_per_atom": 1.7, "band_gap_eV": 0.0, "states_at_fermi_level_per_eV_per_atom": 0.25, "unenhanced_sommerfeld_coefficient_mJ_per_K2_per_mol_of_atoms": 0.6, "density_g_per_cm3": 7.23, "volume_Å3_per_atom": 15.78, "magnetic_order": "none", "dimensions_of_bonding": 3, "is_polar": false, "nearest_neighbours_Å": {"Zn–Zn": 2.53, "Ag–Zn": 2.62, "Mg–Zn": 3.08}, "neighbours": {"Mg": "16 Zn (4 at 3.08, 8 at 3.31 and 4 at 3.40 Å) and 4 Ag at 3.34 Å", "Ag": "8 Zn (4 at 2.62 and 4 at 2.75 Å), 2 Ag at 2.69 Å and 2 Mg at 3.34 Å [icosahedron]", "Zn1": "10 Zn (4 at 2.53, 4 at 2.68 and 2 at 2.69 Å) and 2 Mg at 3.40 Å [distorted icosahedron]", "Zn2": "8 Zn at 2.53 to 2.93 Å, 2 Ag at 2.62 Å and 2 Mg at 3.31 Å [distorted icosahedron]", "Zn3": "11 Zn at 2.57 to 3.26 Å, 2 Ag at 2.75 Å and 1 Mg at 3.08 Å"}, "lowest_mixture_of_other_formulas": [{"formula": "AgZn5", "space_group": "P-62m", "share_of_atoms": 0.532, "formation_energy_eV_per_atom": -0.032, "structure_is_from": "OQMD"}, {"formula": "MgAgZn4", "space_group": "F-43m", "share_of_atoms": 0.391, "formation_energy_eV_per_atom": -0.109, "structure_is_from": "Alexandria"}, {"formula": "Mg2Zn11", "space_group": "Pm-3", "share_of_atoms": 0.077, "formation_energy_eV_per_atom": -0.084, "structure_is_from": "the Materials Project"}], "energy_above_that_mixture_meV_per_atom": 71}, "structure": {"cell": {"a": 5.38, "b": 12.212, "c": 12.49}, "sites": [["Mg", "4a", 0, 0, 0], ["Ag", "8e", 0.25, 0.25, 0], ["Zn", "8d", 0.25, 0, 0.25], ["Zn", "16m", 0, 0.1072, 0.3864], ["Zn", "16m", 0, 0.1749, 0.1779]], "relaxed_in": "r²SCAN", "before_relaxation": {"source": "a calculated one from the Alexandria database", "space_group": "Fmmm", "cell": {"a": 5.503, "b": 12.255, "c": 12.761}, "sites": [["Mg", "4a", 0, 0, 0], ["Ag", "8e", 0.25, 0.25, 0], ["Zn", "8d", 0.25, 0, 0.25], ["Zn", "16m", 0, 0.1066, 0.3867], ["Zn", "16m", 0, 0.1745, 0.1769]]}}, "notes_on_the_results": {"notes": ["No lower state came from starting with parallel spins."]}, "run_times": {"relaxation_and_ground_state": ["The learned potential PET-MAD, first guess at the structure, which DFT may not use (13 atoms): 12 s on 4 vCPUs (Intel Xeon).", "r²SCAN single point, 4 runs (13 atoms): from 11 s (160 k-points, light settings) to 22 s (160 k-points, spin-polarised, light settings) on 4 vCPUs (Intel Xeon), summing to 67 s.", "r²SCAN single point (13 atoms, 500 k-points): 9 s on 16 vCPUs (AMD EPYC).", "r²SCAN relaxation, 2 runs (13 atoms): 19 s (180 k-points, 10 steps) and 29 s (500 k-points, 7 steps) on 16 vCPUs (AMD EPYC).", "r²SCAN single point with band energies (13 atoms, 256 k-points, bands at 223 k-points): 15 s on 16 vCPUs (AMD EPYC).", "Together these used 24 vCPU-minutes."]}}